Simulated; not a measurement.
{"formula": "CoMn4O8", "space_group": "C2/m", "property": "magnetic ground state among collinear orders", "method": {"name": "r²SCAN", "program": "dft", "known_error": "On oxides and halides that come out as metals without a U in our tests, it told rightly whether a magnet has a net moment or is an antiferromagnet in 25 of 44, and gave moments to 32 of 38 that have no magnetic order. Its competing phases and elements may have used any of our builds. Put on one zero, their energies agreed within 0.13 meV per atom in nine of ten, but about one magnetic run in fifty ended in another state."}, "notes": ["The moments are spins alone, and a site's is that within a sphere whose radius is about 0.4 of its atom's shortest bond.", "A label such as Mn1 counts that element's sites, in the structure's order.", "The polarisation is averaged over about 0.1 eV.", "Without a U, r²SCAN can turn an insulating oxide or halide with moments into a metal.", "r²SCAN can give a metal moments that are too large, or that the real one lacks, and can choose the wrong order."], "caution": "Some of these results are doubtful; see the notes after them.", "structure": {"cell": {"a": 9.891, "b": 5.746, "c": 5.853, "beta": 122.23}, "sites": [["Co", "2a", 0, 0, 0], ["Mn", "2b", 0, 0.5, 0], ["Mn", "2c", 0, 0, 0.5], ["Mn", "4e", 0.25, 0.25, 0], ["O", "4i", 0.229, 0, 0.1922], ["O", "4i", 0.2622, 0, 0.7946], ["O", "8j", 0.0237, 0.2324, 0.7898]], "relaxed_in": "r²SCAN", "starting_structure": "a calculated one from the Alexandria database"}, "values": {"magnetic_order": "ferrimagnetic", "kind_of_order_is_decided_in_this_method": true, "net_moment_μB_per_formula_unit": 3.0, "magnetisation_T": 0.25, "site_moments_μB": {"Mn1": 3.59, "Mn2": 3.92, "Mn3": -2.45}, "spin_polarisation_at_fermi_level_percent": 100, "whole_band_gap_of_the_insulating_spin_eV": 1.78, "list_of_orders": [{"order": "the ground state's order (spins opposed in none of the Mn3–Mn3 pairs at 2.84 Å, all of the Mn1–Mn3 pairs at 2.89 Å, all of the Mn2–Mn3 pairs at 3.03 Å, none of the Mn1–Mn2 pairs at 4.10 Å and none at 4.27 Å)", "energy_meV_per_magnetic_atom": -25}, {"order": "spins opposed in all of the Mn3–Mn3 pairs at 2.84 Å, half of the Mn1–Mn3 pairs at 2.89 Å, half of the Mn2–Mn3 pairs at 3.03 Å, none of the Mn1–Mn2 pairs at 4.10 Å and none at 4.27 Å", "energy_meV_per_magnetic_atom": -9.8}, {"order": "parallel spins", "energy_meV_per_magnetic_atom": 0}, {"order": "spins opposed in none of the Mn3–Mn3 pairs at 2.84 Å, none of the Mn1–Mn3 pairs at 2.89 Å, all of the Mn2–Mn3 pairs at 3.03 Å, all of the Mn1–Mn2 pairs at 4.10 Å and all at 4.27 Å", "energy_meV_per_magnetic_atom": 37}]}, "ground_state": {"method": "r²SCAN", "program": "dft", "energy_above_hull_meV_per_atom": 76}, "notes_on_the_results": {"notes": ["By their coarse meshes of k-points, the list's energies can be several meV off.", "In r²SCAN+U the crystal comes out ferromagnetic instead.", "Spins are opposed in all of the Mn1–Mn3 pairs at 2.86 Å and in none of the Mn3–Mn3 pairs at 2.87 Å. The pairs that O bridges at over 140° are Mn–O–Mn at 4.10 Å (166°) and 4.19 Å (170°), all parallel.", "This is the lowest state found from 34 collinear starts. The list's distances and energies, per Mn, are from rougher runs with fewer k-points, on the structure relaxed from parallel spins. With the two compared states relaxed and with the full k-points, this state lies 42 meV per Mn below parallel spins. The list leaves out further states, from +6.3 up.", "By our own fit to the orders' energies, the couplings compete. So a non-collinear order, which this search leaves out, may be lower.", "It is a half-metal, with its gap in the minority spin."]}}